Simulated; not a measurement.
{"formula": "TeO2", "space_group": "P4_12_12", "property": "core-level binding energy in X-ray photoemission", "of": {"line": "Te 3d5/2"}, "method": {"name": "HSE06 without the valence electrons' spin–orbit coupling, with a core electron taken out of one atom in a supercell of 48 atoms, and the valence electrons relaxed (ΔSCF)", "program": "dft", "known_error": "In our tests without moments, this calculation in HSE06 put 15 measured lines of elements past Ti too low by 0.4 to 2.8 eV, so only differences between one element's crystals should be set against measurements."}, "notes": ["The hole leaves the supercell charged. The DFT code adds 0.46 eV for its periodic images, with the electrons' permittivity of 4.8 to 5.4 that it gives in r²SCAN.", "Counted from the valence band's top, an energy tells as much of that top as of the atom's charge, and a spectrum that is counted from the Fermi level would lie higher.", "The energies are the calculation's own, with no measured line to set their scale. In the supercell, the DFT code's search for a lower state of the electrons was off. Satellites, vibrations and surfaces are left out.", "The remaining notes are on the crystal's structure and ground state.", "The gap in r²SCAN is typically 20 to 30% too narrow, by our tests."], "values": {"binding_energy_from_the_valence_band_top_eV": 570.96, "counted_from": "the valence band's top"}, "structure": {"cell": {"a": 4.845, "c": 7.704}, "sites": [["Te", "4a", 0.0299, 0.0299, 0], ["O", "8b", 0.1388, 0.262, 0.184]], "relaxed_in": "r²SCAN", "starting_structure": "a measured one from the Crystallography Open Database"}, "ground_state": {"method": "r²SCAN", "program": "dft", "energy_above_hull_meV_per_atom": 0, "magnetic_order": "none"}, "notes_on_the_results": {"notes": ["The same calculation in plain r²SCAN gives 573.99 eV. Part of that difference is the core's own, and alike in all of the element's crystals.", "The energies include +0.07 eV, by which a finer search of the k-points moves their zero in the ground state's own functional."]}, "run_times": {"this_property": ["HSE06 single point (12 atoms, 32 k-points): 14 s on 16 vCPUs (AMD EPYC).", "r²SCAN DFPT permittivity and Born charges with their ground state (12 atoms, 75 k-points, 75-point k-mesh for the density and further k-points of its own for the field's response): 7 s on 16 vCPUs (AMD EPYC).", "pydefect, image-charge correction: 2 s on 4 vCPUs (AMD EPYC).", "HSE06 ΔSCF core-level binding energy from a ground state and a spin-polarised core-hole run (48 atoms, 2×2×2 k-mesh): 6.8 min on 32 vCPUs (AMD EPYC).", "r²SCAN single point (12 atoms, 32 k-points): 7 s on 4 vCPUs (AMD EPYC).", "r²SCAN ΔSCF core-level binding energy from a ground state and a spin-polarised core-hole run (48 atoms, 2×2×2 k-mesh): 40 s on 16 vCPUs (AMD EPYC).", "Together these used 3.9 vCPU-hours."]}}